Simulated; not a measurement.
{"material": "amorphous Ta₀.₇Ti₀.₃O₂.₃₅ on monolayer MoS₂", "family": "amorphous insulators on monolayer channels", "design": {"channel": "MoS2", "host": "Ta", "guest": "Ti", "share": 0.3, "nitrogen": 0}, "what": "one periodic stack of amorphous Ta₀.₇Ti₀.₃O₂.₃₅ and monolayer MoS₂, with two interfaces", "formula": "Mo12Ta24Ti10H8O84S24", "method": "A stack is periodic, with one perfect trigonal prismatic sheet of 12 formula units between the two faces of a film of the insulator. The film was melted and quenched alone by the learned potential PET-MAD, with every mass set to 25 u, and four hydrogens on each face, which extra anions balance (two H₂O in an oxide). Restraints kept it within 21 Å, the anions apart, and each hydrogen on an anion near its face. That potential, with D3's dispersion, laid the sheet on the film and set the stack's height. Then r²SCAN+rVV10 relaxed its atoms for up to about eight steps at Γ, and r²SCAN at one other k-point lined up the sheet and the film's middle by the potentials at their atoms. The insulator's edges are medians over 6 cells of the glass alone, which PET-MAD quenched and r²SCAN relaxed. They are from PBE0 with 1/ε∞ of exact exchange, in one snapshot of PET-MAD's zero-point and 300 K vibrations. The sheet is cut from the 2H crystal, as r²SCAN+rVV10 relaxes that. Its edges are the free sheet's in HSE06, each moved as spin–orbit coupling moves r²SCAN's. The code is our DFT code, but for the crystal, the spin–orbit shifts and the glass's ε∞, which are VASP's.", "check_against_measurements": {"summary": "This method failed its check, against 20 barriers for holes by photoemission on MoS₂ and WS₂ of one or more layers. A change of insulator was 1.31 eV off (root mean square), where 0.5 was allowed and predicting no change gives 1.28. The values were 1.0 eV off, and the worst, one each of TiO₂ and ZnO, 2.5 eV. Three changes of channel on silica were 0.95 eV off, against 0.57. Six conduction edges by internal photoemission were from 0.4 eV too low to 1.4 eV too high. These figures are from before hydrogen was tethered to the anions in the melt. The channel's gap, which the barrier for electrons subtracts, is unchecked, as are the density, the permittivity and the bonds.", "properties": {}}, "caveats": ["The barriers rest on the dipoles of the film's faces, which the potential and the assumed amount of hydrogen set, and the standard errors leave that out. The potential feels no long-range field, and nothing keeps a film unpolarised. So a stack's barriers are for the film's middle, between faces whose own can differ by 2 eV. An insulator that is grown on a sheet may meet it quite differently, and its screening of the sheet's gap isn't included.", "A stack has a gap if r²SCAN gives it over 0.3 eV at its one k-point. The others are averaged in, and the mean is unsound if they are the majority.", "By our own rule, a cell is partly crystallised if its cations' strongest Bragg peak is over half a perfect crystal's. Glassy ones have 0.15 to 0.4 of it, and some lie between.", "The hybrid's gaps of these glasses can miss those of real films by about 2 eV either way. Silica's is 9.9 eV against a measured 8.9 (Afanas'ev and Stesmans, 2000).", "The quick quench leaves defects in some films, such as molecules of water, or silicon with under four anions."], "this_stack": {"electron_barrier_ev": 0.56, "hole_barrier_ev": 2.549, "r2scan_gap_at_one_k_point_ev": 1.732}, "mean_of_all_stacks": {"electron_barrier_ev": 0.908, "hole_barrier_ev": 2.202, "percent_with_a_gap": 100.0}, "partly_crystallised": false, "strongest_bragg_peak_of_the_cations": 0.272, "closest_pair_across_without_hydrogen": {"atoms": "S–O", "angstrom": 2.89}, "hydrogens_on_no_anion": 0, "quench_ps": 14.4, "structure_from_learned_potential": {"lattice_angstrom": [[11.0, 0.0, 0.0], [-5.5, 9.526, 0.0], [0.0, 0.0, 26.154]], "sites_fractional": [["Mo", 0.1648, 0.6622, 0.0619], ["S", 0.8302, 0.3284, 0.0028], ["S", 0.8317, 0.3297, 0.1218], ["Mo", 0.3311, 0.9948, 0.0625], ["S", 0.9975, 0.662, 0.0026], ["S", 0.9986, 0.6625, 0.1215], ["Mo", 0.1661, 0.162, 0.0619], ["S", 0.8313, 0.8296, 0.0031], ["S", 0.8312, 0.8287, 0.1216], ["Mo", 0.3312, 0.4951, 0.0619], ["S", 0.9974, 0.1623, 0.0032], ["S", 0.9999, 0.1638, 0.1205], ["Mo", 0.4973, 0.8282, 0.0621], ["S", 0.1651, 0.4959, 0.0023], ["S", 0.1653, 0.4965, 0.1212], ["Mo", 0.497, 0.3273, 0.0629], ["S", 0.1655, 0.995, 0.0028], ["S", 0.1647, 0.9955, 0.1217], ["Mo", 0.6638, 0.6609, 0.0624], ["S", 0.3324, 0.3288, 0.0027], ["S", 0.3309, 0.3293, 0.1217], ["Mo", 0.8306, 0.9954, 0.0626], ["S", 0.498, 0.6617, 0.0026], ["S", 0.497, 0.6614, 0.1216], ["Mo", 0.6638, 0.162, 0.0628], ["S", 0.3313, 0.8292, 0.0028], ["S", 0.3307, 0.828, 0.1216], ["Mo", 0.8309, 0.4952, 0.0623], ["S", 0.4974, 0.1615, 0.0033], ["S", 0.497, 0.1612, 0.1223], ["Mo", 0.9985, 0.8288, 0.0622], ["S", 0.6625, 0.4923, 0.0037], ["S", 0.6643, 0.4951, 0.1221], ["Mo", 0.9982, 0.3302, 0.0619], ["S", 0.6655, 0.997, 0.0036], ["S", 0.6631, 0.9945, 0.122], ["Ta", 0.3718, 0.9858, 0.7038], ["O", 0.025, 0.1048, 0.696], ["O", 0.1153, 0.6057, 0.8472], ["Ti", 0.5923, 0.8492, 0.6678], ["Ti", 0.0231, 0.1626, 0.8545], ["O", 0.0931, 0.1713, 0.2903], ["Ta", 0.6728, 0.9242, 0.8507], ["Ta", 0.3751, 0.5153, 0.6836], ["O", 0.3015, 0.2946, 0.5052], ["O", 0.9265, 0.9834, 0.5612], ["Ti", 0.7273, 0.8895, 0.5617], ["O", 0.9973, 0.3238, 0.8561], ["Ta", 0.1419, 0.7778, 0.8245], ["O", 0.4279, 0.1455, 0.5454], ["O", 0.3878, 0.4579, 0.6068], ["O", 0.0041, 0.5162, 0.6674], ["Ta", 0.5601, 0.8823, 0.4673], ["O", 0.1278, 0.1394, 0.9024], ["O", 0.5534, 0.9904, 0.8164], ["O", 0.7904, 0.0249, 0.3258], ["O", 0.3042, 0.3197, 0.3969], ["O", 0.9198, 0.8999, 0.3878], ["O", 0.7582, 0.8832, 0.6928], ["O", 0.5729, 0.0917, 0.3407], ["O", 0.8259, 0.5884, 0.4601], ["O", 0.5358, 0.1864, 0.8784], ["O", 0.243, 0.3552, 0.8326], ["O", 0.4779, 0.0629, 0.6368], ["O", 0.3509, 0.319, 0.7139], ["O", 0.9658, 0.3383, 0.3142], ["O", 0.7765, 0.946, 0.4664], ["O", 0.7596, 0.9923, 0.7796], ["O", 0.2126, 0.1814, 0.597], ["O", 0.8031, 0.5782, 0.5687], ["O", 0.5783, 0.7792, 0.5221], ["Ta", 0.6914, 0.5786, 0.6307], ["O", 0.3718, 0.7942, 0.348], ["O", 0.5742, 0.4888, 0.8073], ["O", 0.5325, 0.0446, 0.4459], ["O", 0.0046, 0.8335, 0.2725], ["O", 0.8497, 0.1279, 0.2248], ["O", 0.6649, 0.7554, 0.8483], ["O", 0.5714, 0.3794, 0.6165], ["O", 0.039, 0.6434, 0.7618], ["O", 0.1752, 0.3696, 0.6689], ["O", 0.0157, 0.8597, 0.7132], ["O", 0.9828, 0.7789, 0.8427], ["O", 0.5563, 0.4388, 0.5195], ["Ta", 0.0161, 0.8274, 0.3443], ["O", 0.3965, 0.7327, 0.4443], ["O", 0.0162, 0.0612, 0.7984], ["O", 0.7467, 0.6213, 0.9052], ["O", 0.7018, 0.274, 0.5596], ["O", 0.0138, 0.1944, 0.3902], ["O", 0.5397, 0.8744, 0.9053], ["O", 0.7196, 0.0705, 0.5305], ["Ta", 0.3279, 0.0048, 0.4843], ["Ta", 0.0366, 0.7031, 0.6963], ["O", 0.3736, 0.2582, 0.3013], ["Ta", 0.7266, 0.5169, 0.3959], ["O", 0.5591, 0.8805, 0.2627], ["O", 0.8071, 0.754, 0.7737], ["Ta", 0.6345, 0.2052, 0.3997], ["Ta", 0.9545, 0.4294, 0.8119], ["O", 0.2226, 0.8064, 0.6727], ["O", 0.1351, 0.5146, 0.4034], ["O", 0.8307, 0.4037, 0.3899], ["Ti", 0.2243, 0.1952, 0.3407], ["O", 0.8044, 0.1995, 0.6994], ["Ta", 0.415, 0.3297, 0.5714], ["O", 0.7786, 0.2606, 0.795], ["O", 0.4371, 0.9279, 0.5263], ["Ta", 0.765, 0.6345, 0.8328], ["Ti", 0.2477, 0.7148, 0.4001], ["Ta", 0.7556, 0.457, 0.5147], ["O", 0.3644, 0.5312, 0.7547], ["Ta", 0.8388, 0.0087, 0.4001], ["Ta", 0.4304, 0.3412, 0.4487], ["O", 0.8219, 0.655, 0.3483], ["O", 0.9423, 0.2836, 0.6061], ["O", 0.0991, 0.7263, 0.3643], ["O", 0.0223, 0.2211, 0.5104], ["O", 0.2857, 0.9214, 0.866], ["O", 0.8286, 0.5044, 0.8271], ["O", 0.2695, 0.0731, 0.6849], ["O", 0.5118, 0.1313, 0.7508], ["Ta", 0.9871, 0.3444, 0.6809], ["Ta", 0.8858, 0.2539, 0.5394], ["O", 0.3513, 0.1969, 0.8081], ["Ti", 0.9287, 0.1639, 0.287], ["O", 0.1729, 0.0118, 0.3522], ["O", 0.5926, 0.3377, 0.3628], ["O", 0.6259, 0.8894, 0.3931], ["Ta", 0.3913, 0.3749, 0.7857], ["Ta", 0.9749, 0.351, 0.3846], ["O", 0.6252, 0.3279, 0.4564], ["O", 0.632, 0.9533, 0.6083], ["O", 0.8442, 0.6219, 0.6699], ["Ta", 0.4356, 0.0794, 0.8284], ["O", 0.5678, 0.5237, 0.4201], ["O", 0.8457, 0.0468, 0.8817], ["Ti", 0.1957, 0.1855, 0.6722], ["O", 0.5331, 0.9377, 0.7095], ["O", 0.5701, 0.5664, 0.685], ["O", 0.4164, 0.6914, 0.6608], ["O", 0.7954, 0.1804, 0.4152], ["O", 0.1626, 0.0039, 0.5065], ["Ta", 0.9011, 0.9339, 0.7435], ["O", 0.2371, 0.8406, 0.4474], ["O", 0.2703, 0.8998, 0.7684], ["O", 0.3782, 0.1473, 0.4344], ["Ti", 0.6828, 0.1092, 0.7557], ["Ti", 0.5521, 0.9176, 0.3292], ["O", 0.032, 0.397, 0.752], ["Ta", 0.5559, 0.0816, 0.5734], ["Ti", 0.0954, 0.1096, 0.5378], ["O", 0.6935, 0.7432, 0.6045], ["O", 0.9095, 0.4138, 0.5033], ["H", 0.8981, 0.1424, 0.1924], ["H", 0.4662, 0.2921, 0.3171], ["H", 0.6402, 0.9366, 0.2414], ["H", 0.0717, 0.9067, 0.2507], ["H", 0.2268, 0.4338, 0.8336], ["H", 0.7104, 0.6758, 0.9208], ["H", 0.2234, 0.1664, 0.8939], ["H", 0.4745, 0.9079, 0.91]]}, "structure_after_r2scan": {"lattice_angstrom": [[11.0, 0.0, 0.0], [-5.5, 9.526, 0.0], [0.0, 0.0, 26.154]], "sites_fractional": [["Mo", 0.1619, 0.6613, 0.0627], ["S", 0.8276, 0.3279, 0.0031], ["S", 0.829, 0.3292, 0.1227], ["Mo", 0.3288, 0.994, 0.0634], ["S", 0.9947, 0.6609, 0.0029], ["S", 0.996, 0.6621, 0.1227], ["Mo", 0.1623, 0.1608, 0.0627], ["S", 0.8278, 0.8278, 0.0034], ["S", 0.8286, 0.8275, 0.1227], ["Mo", 0.3283, 0.4939, 0.0628], ["S", 0.9944, 0.1611, 0.0033], ["S", 0.996, 0.1616, 0.1217], ["Mo", 0.4954, 0.8278, 0.0629], ["S", 0.1617, 0.4944, 0.0028], ["S", 0.1618, 0.4947, 0.1224], ["Mo", 0.4943, 0.3266, 0.064], ["S", 0.1628, 0.994, 0.0034], ["S", 0.1616, 0.9939, 0.1226], ["Mo", 0.6613, 0.6603, 0.0633], ["S", 0.329, 0.327, 0.0032], ["S", 0.3275, 0.3275, 0.1229], ["Mo", 0.8279, 0.9942, 0.0631], ["S", 0.4953, 0.6607, 0.0032], ["S", 0.4945, 0.6605, 0.1226], ["Mo", 0.6619, 0.1615, 0.0636], ["S", 0.329, 0.8285, 0.0031], ["S", 0.3285, 0.8268, 0.1227], ["Mo", 0.8285, 0.4948, 0.0632], ["S", 0.4952, 0.1609, 0.0039], ["S", 0.4949, 0.1601, 0.1235], ["Mo", 0.9952, 0.8277, 0.0628], ["S", 0.6596, 0.4913, 0.0046], ["S", 0.6617, 0.4942, 0.1233], ["Mo", 0.9949, 0.3285, 0.0627], ["S", 0.6627, 0.9963, 0.0039], ["S", 0.6613, 0.9938, 0.123], ["Ta", 0.3639, 0.9738, 0.7037], ["O", 0.0231, 0.0985, 0.6931], ["O", 0.1141, 0.5937, 0.8443], ["Ti", 0.5818, 0.8339, 0.6702], ["Ti", 0.0231, 0.1501, 0.8532], ["O", 0.0951, 0.2023, 0.2876], ["Ta", 0.6719, 0.9119, 0.8488], ["Ta", 0.3719, 0.5069, 0.6844], ["O", 0.3452, 0.3129, 0.5017], ["O", 0.9211, 0.9614, 0.5603], ["Ti", 0.7241, 0.8657, 0.5656], ["O", 0.9971, 0.3104, 0.8567], ["Ta", 0.1405, 0.7675, 0.8242], ["O", 0.4361, 0.1426, 0.5471], ["O", 0.3828, 0.437, 0.6097], ["O", 0.0006, 0.506, 0.6649], ["Ta", 0.5727, 0.8918, 0.4662], ["O", 0.1276, 0.1257, 0.9006], ["O", 0.5526, 0.9809, 0.8149], ["O", 0.7934, 0.0655, 0.3222], ["O", 0.2915, 0.31, 0.3874], ["O", 0.9415, 0.9493, 0.3744], ["O", 0.7539, 0.8716, 0.6898], ["O", 0.5667, 0.1243, 0.3442], ["O", 0.8369, 0.6038, 0.4712], ["O", 0.5345, 0.1772, 0.8774], ["O", 0.244, 0.3441, 0.8328], ["O", 0.4754, 0.0468, 0.6369], ["O", 0.3483, 0.3112, 0.7141], ["O", 0.9659, 0.372, 0.3174], ["O", 0.7815, 0.9548, 0.4579], ["O", 0.7545, 0.9778, 0.7769], ["O", 0.2111, 0.171, 0.5948], ["O", 0.8424, 0.5666, 0.5815], ["O", 0.5912, 0.7798, 0.5178], ["Ta", 0.6845, 0.5476, 0.6317], ["O", 0.3723, 0.8218, 0.3474], ["O", 0.5768, 0.4783, 0.8055], ["O", 0.5431, 0.0574, 0.4516], ["O", 0.973, 0.7991, 0.271], ["O", 0.8627, 0.1789, 0.2225], ["O", 0.6646, 0.7435, 0.8456], ["O", 0.5573, 0.3466, 0.6276], ["O", 0.0402, 0.6467, 0.7593], ["O", 0.1715, 0.3622, 0.67], ["O", 0.0026, 0.848, 0.704], ["O", 0.9832, 0.7697, 0.8435], ["O", 0.6021, 0.4696, 0.5453], ["Ta", 0.0159, 0.8398, 0.3403], ["O", 0.409, 0.7465, 0.4402], ["O", 0.0155, 0.0554, 0.7946], ["O", 0.748, 0.6118, 0.9038], ["O", 0.7079, 0.2664, 0.5614], ["O", 0.0112, 0.2271, 0.3935], ["O", 0.54, 0.8618, 0.9034], ["O", 0.7242, 0.0607, 0.5315], ["Ta", 0.3454, 0.0172, 0.4849], ["Ta", 0.0259, 0.6901, 0.6936], ["O", 0.3868, 0.2811, 0.2885], ["Ta", 0.7319, 0.5435, 0.4098], ["O", 0.5576, 0.922, 0.2618], ["O", 0.8151, 0.7507, 0.7735], ["Ta", 0.6225, 0.2231, 0.4062], ["Ta", 0.9502, 0.4139, 0.8134], ["O", 0.217, 0.7981, 0.6726], ["O", 0.133, 0.5365, 0.4063], ["O", 0.8143, 0.4205, 0.392], ["Ti", 0.233, 0.2031, 0.3268], ["O", 0.7997, 0.1905, 0.6983], ["Ta", 0.4267, 0.3231, 0.5728], ["O", 0.776, 0.2455, 0.7957], ["O", 0.443, 0.9249, 0.5267], ["Ta", 0.7656, 0.6258, 0.8319], ["Ti", 0.2535, 0.7336, 0.4011], ["Ta", 0.7727, 0.4593, 0.5241], ["O", 0.3684, 0.5253, 0.7554], ["Ta", 0.8435, 0.0385, 0.3941], ["Ta", 0.428, 0.3495, 0.4364], ["O", 0.8236, 0.6824, 0.3626], ["O", 0.9439, 0.2709, 0.6053], ["O", 0.1015, 0.7489, 0.3675], ["O", 0.0289, 0.2101, 0.5111], ["O", 0.2873, 0.909, 0.8656], ["O", 0.8291, 0.494, 0.8262], ["O", 0.2672, 0.0659, 0.6839], ["O", 0.5106, 0.1232, 0.7495], ["Ta", 0.9826, 0.3353, 0.6806], ["Ta", 0.8896, 0.2433, 0.5386], ["O", 0.3494, 0.1863, 0.8075], ["Ti", 0.9342, 0.206, 0.2851], ["O", 0.1832, 0.0189, 0.3329], ["O", 0.5717, 0.3648, 0.3763], ["O", 0.6288, 0.9175, 0.3886], ["Ta", 0.392, 0.3655, 0.7859], ["Ta", 0.9682, 0.376, 0.3879], ["O", 0.6261, 0.3484, 0.4659], ["O", 0.6255, 0.9336, 0.6089], ["O", 0.8196, 0.5855, 0.6793], ["Ta", 0.4335, 0.0694, 0.8279], ["O", 0.5656, 0.5451, 0.4331], ["O", 0.8449, 0.0332, 0.8791], ["Ti", 0.1953, 0.1804, 0.6705], ["O", 0.5243, 0.9228, 0.711], ["O", 0.5683, 0.5664, 0.6822], ["O", 0.4048, 0.6787, 0.6596], ["O", 0.7884, 0.2005, 0.4162], ["O", 0.1776, 0.0182, 0.5024], ["Ta", 0.8978, 0.9256, 0.7405], ["O", 0.2443, 0.8481, 0.4507], ["O", 0.2698, 0.8963, 0.7685], ["O", 0.3978, 0.153, 0.4293], ["Ti", 0.6767, 0.0982, 0.7553], ["Ti", 0.5485, 0.9514, 0.3288], ["O", 0.0259, 0.3895, 0.7517], ["Ta", 0.5625, 0.071, 0.5754], ["Ti", 0.0892, 0.0932, 0.5396], ["O", 0.6975, 0.7176, 0.6011], ["O", 0.9139, 0.4038, 0.502], ["H", 0.9114, 0.1735, 0.1918], ["H", 0.4772, 0.3145, 0.3051], ["H", 0.6341, 0.9757, 0.2384], ["H", 0.0272, 0.8362, 0.2402], ["H", 0.2282, 0.423, 0.8353], ["H", 0.7333, 0.6783, 0.923], ["H", 0.2264, 0.1611, 0.8949], ["H", 0.4633, 0.8801, 0.9065]]}, "definitions": "The barrier for holes is the channel's valence edge less the insulator's, and that for electrons is the insulator's conduction edge less the channel's. By our own rule, the glass's valence edge passes over one filled level for every 20 anions, which in oxides usually puts it 0.2 to 0.7 eV under the highest, and with nitrogen can put it further. Its conduction edge passes over up to as many empty levels that are spread over fewer than ten atoms.", "run_times": ["r²SCAN and HSE06 on the channel in our DFT code, 2 runs (3 to 12 atoms): 8 to 30 s each on 16 vCPUs (AMD EPYC, Intel Xeon).", "melt, quench and vibrations of the glass with PET-MAD, 6 runs (97 atoms): 1,392 to 2,177 s each on 4 vCPUs (AMD EPYC).", "r²SCAN relaxation of the glass in our DFT code, 6 runs (97 atoms): 193 to 1,051 s each on 16 vCPUs (AMD EPYC, Intel Xeon).", "levels of the glass in our DFT code, once with HSE06 and twice with dielectric-dependent PBE0, 6 runs (97 atoms): 262 to 552 s each on 16 vCPUs (AMD EPYC, Intel Xeon).", "melt and quench of the film with PET-MAD, 16 runs (126 atoms): 960 to 2,723 s each on 4 vCPUs (AMD EPYC, Intel Xeon).", "relaxation of the sheet on the film with PET-MAD and D3, 16 runs (162 atoms): 347 to 624 s each on 4 vCPUs (AMD EPYC).", "r²SCAN+rVV10 relaxation of the stack in our DFT code, 16 runs (162 atoms): 69 to 230 s each on 16 vCPUs (AMD EPYC, Intel Xeon)."]}